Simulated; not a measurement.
{"formula": "FePt4Cu3", "space_group": "P4/mmm", "property": "electric field gradients and quadrupole couplings", "method": {"name": "r²SCAN", "program": "dft", "known_error": "These runs use the DFT code's usual PAW data, as the ground state did."}, "notes": ["The gradients are for atoms at rest. Vzz is the tensor's principal value of largest size. A coupling is the size of eQVzz/h, for the isotope's tabulated quadrupole moment Q (Stone, IAEA, INDC(NDS)-0833, 2021). A site's number counts its element's sites in the structure's order.", "Spin–orbit coupling is left out, which can move the gradients at and beside Pt. In our tests it moved some heavy elements' by next to nothing, and Bi's in Bi₂Se₃ by over half.", "We haven't compared a gradient at Pt with measurement, so the known error doesn't cover it.", "The gradients are those of the magnetic state, whose order, uneven filling of the orbitals or slight distortion can give a site a gradient or an asymmetry that the structure's symmetry forbids. Where it makes a site's atoms differ, the largest is given. An NQR line leaves out the hyperfine field of that order, which would split it.", "The remaining notes are on the crystal's structure and ground state.", "r²SCAN can give a metal moments that are too large, or that the real one lacks, and can choose the wrong order."], "caution": "Some of these results are doubtful; see the notes after them.", "values": {"sites": {"Fe": {"Vzz_1e21_V_per_m2": -2.4, "asymmetry": 0.0}, "Pt": {"Vzz_1e21_V_per_m2": 8.34, "asymmetry": 0.35, "Vzz_axis": "along c"}, "Cu1": {"Vzz_1e21_V_per_m2": -0.11, "asymmetry": 0.0, "isotope": "63Cu", "quadrupole_coupling_size_MHz": 0.581, "highest_NQR_line_MHz": 0.291}, "Cu2": {"Vzz_1e21_V_per_m2": -1.86, "asymmetry": 0.0, "isotope": "63Cu", "quadrupole_coupling_size_MHz": 9.9, "highest_NQR_line_MHz": 4.95}, "Cu3": {"Vzz_1e21_V_per_m2": -0.52, "asymmetry": 0.0, "isotope": "63Cu", "quadrupole_coupling_size_MHz": 2.78, "highest_NQR_line_MHz": 1.39}}}, "structure": {"cell": {"a": 3.918, "c": 7.075}, "sites": [["Fe", "1a", 0, 0, 0], ["Pt", "4i", 0, 0.5, 0.2483], ["Cu", "1b", 0, 0, 0.5], ["Cu", "1c", 0.5, 0.5, 0], ["Cu", "1d", 0.5, 0.5, 0.5]], "relaxed_in": "r²SCAN", "starting_structure": "a calculated one from the Alexandria database"}, "ground_state": {"method": "r²SCAN", "program": "dft", "energy_above_hull_meV_per_atom": 0, "magnetic_order": "ferromagnetic"}, "notes_on_the_results": {"notes": ["By Löwdin's projections in the DFT code, Pt's d orbitals hold 9.14 electrons, and dxy + dx²−y² − (dxz + dyz)/2 − dz² is −0.11, with z along the axis of Vzz. These counts move charge from anions to cations, so they compare only between sites with like neighbours, and to about 0.03 electron. A positive imbalance makes Vzz more positive, but uneven p orbitals, which aren't counted, often outweigh it.", "The gradient at Pt is what is left of large parts that cancel.", "At Fe, Cu1, Cu2 and Cu3, a coarser mesh of k-points may change the gradient by up to a quarter, or by 0.04 × 10²¹ V/m² where it is small.", "The remaining notes are on the crystal's structure and ground state.", "The crystal's relaxation moved far from the starting structure.", "The crystal's relaxation began in space group Pmma with 16 atoms in the primitive cell, and ended within 0.03 Å of the higher symmetry of space group P4/mmm."]}, "run_times": {"this_property": ["r²SCAN single point with electric field gradients (16 atoms, 896 k-points, spin-polarised): 3.0 min on 16 vCPUs (Intel Xeon).", "r²SCAN single point with electric field gradients on a coarser k-mesh as a check (16 atoms, 400 k-points, spin-polarised): 96 s on 16 vCPUs (Intel Xeon).", "r²SCAN single point (16 atoms, 400 k-points, spin-polarised): 2.6 min on 16 vCPUs (Intel Xeon).", "Together these used 1.9 vCPU-hours."]}}